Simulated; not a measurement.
{"subject": "GaSb with Sc on 3.12% of the Ga sites (5.5×10²⁰ cm⁻³)", "series": ["Dopants on 3.12% of the Ga sites of GaSb (5.5×10²⁰ cm⁻³)", "Sc on Ga in GaSb"], "host": {"name": "GaSb", "space_group": "F-43m", "conventional_vectors_ang": {"a": [0.0, 0.0, -6.105], "b": [0.0, 6.105, 0.0], "c": [6.105, 0.0, 0.0]}, "about": "Its lattice was relaxed beforehand in our DFT code, with r²SCAN+rVV10.", "conduction_edge_at": "Γ", "valence_edge_at": "Γ"}, "cell": {"about": "One neutral dopant in a periodic cell with the undoped lattice, so the dopants form an ordered array, all of them substitutional, with no pairs, clusters or compensating defects. It doesn't show whether so much can be dissolved, or how much of it would be active in a real sample. In particular, one neutral dopant can't form a negative DX centre by taking another's electron.", "formula": "Ga31Sb32Sc", "nearest_dopants_apart_ang": 12.2, "vectors_ang": [[12.209, 0.0, 0.0], [0.0, 12.209, 0.0], [0.0, 0.0, 12.209]]}, "structure": {"method": "r²SCAN in VASP 6.6.1 (our patched build), on a k-mesh of 3×3×3, through Γ, with our own optimiser. PBEsol first relaxed 6 starts with no symmetry in a cell of 64 atoms: the dopant on its site, with its neighbours moved out or in, with a bond broken in either of two ways, and shaken. r²SCAN then relaxed the lowest few there, each with the symmetry that it nearly had, and the best once more with no symmetry and a bond stretched. A form with less symmetry is taken only if it's lower by about 0.03 eV. In r²SCAN, a dopant whose valence differs from the replaced atom's began with a moment, and unless one is given lost it, or was lower without it. A hybrid's own relaxation, which wasn't run, might trap a carrier that this leaves free.", "site": "Ga site, beside 4 Sb", "point_group": "-43m", "keeps_the_site's_symmetry": true, "dopant's_move_ang": 0.0, "bonds_ang": ["Sb 2.790", "Sb 2.790", "Sb 2.790", "Sb 2.790"], "the_replaced_atom's_bonds_ang": ["Sb 2.643", "Sb 2.643", "Sb 2.643", "Sb 2.643"], "atoms_near_the_dopant_ang": ["Sc 0.000 0.000 0.000", "Sb 1.611 -1.611 -1.611", "Sb 1.611 1.611 1.611", "Sb -1.611 -1.611 1.611", "Sb -1.611 1.611 -1.611"]}, "lattice_strain": {"method": "r²SCAN in VASP 6.6.1 (our patched build): the doped cell's stress, less the undoped cell's and corrected for the plane waves' cutoff and the forces left on its atoms, over the host's stiffness. This is the strain that would free the cell, to first order, averaged over the dopant's orientations. It includes the free carriers' own effect. The bands below are at the undoped lattice, and the gap's further change is the undoped host's under this strain, in r²SCAN.", "known_error": "Against measured lattices, for 17 dopants in Si, Ge, diamond, GaAs, GaSb and two oxides, the median error in the strain over the dopants' density was 0.25 Å³, or 9%, with every sign right, which passed our check. In those oxides, Nb's in SrTiO₃ was 1% too large, and Sn's in In₂O₃ 37% too small. It has no layered host.", "mean_linear_strain_percent": 0.281, "linear_strain_over_the_dopants'_density_ang3": 5.12, "gap's_further_change_eV": -0.064}, "bands": {"method": "Each method is a self-consistent run in VASP 6.6.1 (our patched build) on the structure above, with a Gaussian smearing of 0.08 eV and no spin–orbit coupling. Our own script unfolds its orbitals by projecting them on the host's Bloch states. A doped cell's band edge is where most of the weight of the host's edge state has gone, so the dopant's own states may lie in the gap beyond it. Where the dopant splits degenerate states, an edge or valley is the mean of those that fold onto one k-point of the cell. Changes are from the same cell with no dopant, and an edge's own shift is against the mean potential at the cores of the host's atoms beyond the dopant's neighbours. A share on an atom is that of the weight within all the atoms' spheres. Carriers count as free where over half of their orbital (or 35%, if that gives a whole number of them) lies on the host's few states nearest the edge, or nearly all on its nearest dozen, and the edge itself holds some. Two filled orbitals that share one such state evenly count as one. The plane waves reach 430 eV, with the PAW files Ga_d_GW, Sb_GW and Sc_sv. The array folds host states near the conduction edge onto each other, and the dopant's self-consistent potential mixes them. The scattering potential is the root-mean-square matrix element between those that first become nearly level, about 0.14 eV from the edge and 0.89 Å⁻¹ apart, times the cell's volume. Where a second band is nearly level at the same wavevector, the mean includes the element with it too, which may be zero by symmetry. In the Born approximation the rate of scattering between them goes as its square. It isn't a mobility, and says nothing of scattering between other states. It's left out where the dopant mixes them strongly with further levels. Levels are from the doped cell's valence edge, and their ranges are over the k-points that were run. The dopant's own are the states with over a quarter of their weight on it, within the energies that were looked at.", "known_error": "For 11 isovalent dopants in tetrahedral hosts and In₂O₃, HSE06's change of gap, with the lattice free, always had the measured sign, and a median error of 0.02 eV, or 18% (15 to 34% in the meta-GGAs). It missed our check on the differences between one host's dopants. In our tests on F in ZnO and Al in Si, a cutoff of 620 eV with finer grids moved the meta-GGAs' change of gap, Fermi level and mass by at most 1%. For Al in 54 atoms of Si, a finer k-mesh moved HSE06's by 3%, 1% and under 1%. The array's shape matters. For 147 dopants in two shapes of cell, scaled to one concentration, r²SCAN's change of gap differed by a median of 0.012 eV (28% of it), and for one in ten by over 0.04 eV, or more than its own size. ", "r²SCAN, a meta-GGA": {"k_mesh": "5×5×5, through Γ", "spin": "It was run without spin.", "outcome": "It gives no free carriers.", "gap_change_eV": 0.13, "conduction_edge": {"shift_eV": 0.051, "weight_kept_percent": 90, "on_the_dopant_percent": 0.0}, "valence_edge": {"shift_eV": -0.08, "weight_kept_percent": 94, "on_the_dopant_percent": 4.5}, "gap_between_the_cell's_filled_and_empty_bands_at_the_k_points_run_eV": 0.613, "next_valleys": [{"band": "conduction", "at": "L", "from_the_edge_when_undoped_eV": 0.194, "change_eV": -0.025}, {"band": "conduction", "at": "0.81 of the way from Γ to X", "from_the_edge_when_undoped_eV": 0.557, "change_eV": -0.113}], "conduction_band_at_the_level_that_one_electron_for_each_dopant_would_reach": {"slope_over_the_undoped_band's": 0.87, "at_each_pair_of_k_points": [0.87, 0.87, 0.86, 0.87], "with_only_the_seven_nearest_put_down_to_the_array": 0.85, "with_the_array's_own_slowing": 0.82, "weight_kept_percent": 78, "on_the_dopant_percent": 7.9, "mostly_in_its_shell": "d", "on_the_replaced_atom_when_undoped_percent": 1.5}, "scattering_potential_for_electrons_eV_ang3": 68.0, "dopant's_own_levels": [{"shell": "d", "lies": "in the conduction band", "mean_eV": 1.39, "range_eV": [0.95, 2.16], "filled_percent": 0, "on_the_dopant_percent": 44}], "energies_looked_at_eV": [-1.1, 2.1]}, "TASK, a meta-GGA made for band gaps": {"k_mesh": "5×5×5, through Γ", "spin": "It was run without spin.", "outcome": "It gives no free carriers.", "gap_change_eV": 0.139, "conduction_edge": {"shift_eV": 0.062, "weight_kept_percent": 90, "on_the_dopant_percent": 0.0}, "valence_edge": {"shift_eV": -0.077, "weight_kept_percent": 95, "on_the_dopant_percent": 3.9}, "gap_between_the_cell's_filled_and_empty_bands_at_the_k_points_run_eV": 1.002, "next_valleys": [{"band": "conduction", "at": "L", "from_the_edge_when_undoped_eV": 0.225, "change_eV": -0.031}, {"band": "conduction", "at": "0.81 of the way from Γ to X", "from_the_edge_when_undoped_eV": 0.684, "change_eV": -0.157}], "conduction_band_at_the_level_that_one_electron_for_each_dopant_would_reach": {"slope_over_the_undoped_band's": 0.88, "at_each_pair_of_k_points": [0.88, 0.88, 0.87, 0.88], "with_only_the_seven_nearest_put_down_to_the_array": 0.86, "with_the_array's_own_slowing": 0.84, "weight_kept_percent": 80, "on_the_dopant_percent": 7.3, "mostly_in_its_shell": "d", "on_the_replaced_atom_when_undoped_percent": 1.5}, "scattering_potential_for_electrons_eV_ang3": 84.0, "dopant's_own_levels": [{"shell": "d", "lies": "in the conduction band", "mean_eV": 1.78, "range_eV": [1.38, 2.6], "filled_percent": 0, "on_the_dopant_percent": 49}], "energies_looked_at_eV": [-1.1, 2.6]}, "LAK, a meta-GGA made for gaps and bonding": {"k_mesh": "5×5×5, through Γ", "spin": "It was run without spin.", "outcome": "It gives no free carriers.", "gap_change_eV": 0.12, "conduction_edge": {"shift_eV": 0.041, "weight_kept_percent": 89, "on_the_dopant_percent": 0.0, "split_between": [{"shift_eV": 0.016, "weight_percent": 81}, {"shift_eV": 0.314, "weight_percent": 8}]}, "valence_edge": {"shift_eV": -0.078, "weight_kept_percent": 95, "on_the_dopant_percent": 4.3}, "next_valleys": [{"band": "conduction", "at": "L", "from_the_edge_when_undoped_eV": 0.126, "change_eV": -0.021}, {"band": "conduction", "at": "0.81 of the way from Γ to X", "from_the_edge_when_undoped_eV": 0.455, "change_eV": -0.101}], "scattering_potential_for_electrons_eV_ang3": 66.0, "dopant's_own_levels": [{"shell": "d", "lies": "in the conduction band", "mean_eV": 1.53, "range_eV": [1.09, 2.3], "filled_percent": 0, "on_the_dopant_percent": 44}], "energies_looked_at_eV": [-1.1, 2.2]}, "no_result": {"HSE06": "It wasn't run in this cell."}}, "run_times": ["PBEsol relaxation of a doped cell in VASP, 6 runs (64 atoms): 146 to 545 s each on 16 vCPUs (AMD EPYC, Intel Xeon).", "r²SCAN relaxation of a doped cell in VASP, 2 runs (64 atoms): 1,689 to 4,067 s each on 32 vCPUs (AMD EPYC, Intel Xeon).", "r²SCAN stress of the doped cell in VASP (64 atoms): 2,649 s on 32 vCPUs (Intel Xeon).", "r²SCAN stress of the undoped cell in VASP (64 atoms): 1,330 s on 32 vCPUs (Intel Xeon).", "r²SCAN bands of the doped cell in VASP (64 atoms): 2,728 s on 32 vCPUs (Intel Xeon).", "r²SCAN bands of the undoped cell in VASP (64 atoms): 1,510 s on 32 vCPUs (AMD EPYC).", "TASK bands of the doped cell in VASP (64 atoms): 1,489 s on 32 vCPUs (AMD EPYC).", "TASK bands of the undoped cell in VASP (64 atoms): 1,824 s on 32 vCPUs (AMD EPYC).", "LAK bands of the doped cell in VASP (64 atoms): 1,647 s on 32 vCPUs (AMD EPYC).", "LAK bands of the undoped cell in VASP (64 atoms): 1,445 s on 32 vCPUs (Intel Xeon)."]}